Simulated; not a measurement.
{"formula": "ThBr3Cl", "space_group": "C2/m", "property": "spin–orbit splittings at the band edges", "method": {"name": "r²SCAN with spin–orbit coupling", "program": "dft", "known_error": "In our tests on 11 semiconductors with no atom heavier than tellurium, r²SCAN's split-off energies were typically 5% under the measured ones (in Carrier and Wei, arXiv:cond-mat/0403409), while its gaps are usually too narrow, and its spin splittings have had only one test against measurement (Sakano et al., arXiv:1205.3005)."}, "notes": ["The bands, and so the gap, were made self-consistent with spin–orbit coupling, with no atom moved.", "The crystal has an inversion, which with time reversal keeps every level twofold, so no band's spins are split.", "Coordinates of k are in the reciprocal axes of the conventional cell.", "The remaining notes are on the crystal's structure and ground state.", "The gap of a halide in r²SCAN+rVV10 is typically 25 to 35% too narrow, by our tests."], "caution": "The crystal's structure or ground state is in some doubt; see the notes after the results.", "structure": {"cell": {"a": 11.521, "b": 8.921, "c": 6.443, "beta": 106.78}, "sites": [["Th", "4i", 0.1962, 0, 0.4321], ["Br", "4i", 0.075, 0, 0.7845], ["Br", "8j", 0.1426, 0.2994, 0.2454], ["Cl", "4i", 0.3643, 0, 0.2481]], "relaxed_in": "r²SCAN+rVV10", "starting_structure": "a calculated one, made by putting other elements into a structure from the Materials Project or the Crystallography Open Database and relaxing it with the learned potential PET-OMat"}, "values": {"r²SCAN_gap_without_the_coupling_eV": 3.55, "r²SCAN_gap_with_the_coupling_eV": 3.53, "valence_top_at": "zone-boundary point k = (0, 0, 0.5)", "conduction_bottom_at": "zone-boundary point k = (0, 0, 0.5)", "valence_spin_splitting_meV": 0, "valence_spin_splitting_coefficient_α_eV_Å": 0, "conduction_spin_splitting_meV": 0, "conduction_spin_splitting_coefficient_α_eV_Å": 0}, "ground_state": {"method": "r²SCAN+rVV10", "program": "dft", "energy_above_hull_meV_per_atom": 46, "magnetic_order": "none"}, "notes_on_the_results": {"notes": ["Without the coupling, neither edge is a threefold level that lies clear of the other bands, so no split-off energy is given.", "The remaining notes are on the crystal's structure and ground state.", "The crystal's relaxation moved far from the starting structure."]}, "run_times": {"this_property": ["r²SCAN single point, 2 runs (10 atoms): 9 s (30 k-points) and 21 s (147 k-points) on 4 vCPUs (Intel Xeon).", "r²SCAN single point with band energies (10 atoms, 30 k-points, bands at 90 k-points): 11 s on 16 vCPUs (Intel Xeon).", "r²SCAN single point with band energies, 2 runs (10 atoms, 30 k-points): 11 s (bands at 15 k-points) and 13 s (bands at 18 k-points) on 4 vCPUs (Intel Xeon).", "r²SCAN+SOC single point with band energies (10 atoms, 30 k-points, with a search for the band edges over many further k-points): 12 s on 16 vCPUs (Intel Xeon).", "Together these used 9.7 vCPU-minutes."]}}